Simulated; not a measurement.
{"formula": "WAl6Ge", "space_group": "Pm-3", "property": "orbital make-up of the electronic states", "method": {"name": "r²SCAN, with Löwdin's projections of the states", "program": "our DFT code", "known_error": "In our tests on 61 crystals, our DFT code and VASP agreed within 0.05 eV on a centre and 1 point on a share nine times in ten, but another choice of orbitals often changes a share by 10 to 60% of itself, and typically moves a centre by 0.1 eV, or by 0.3 for an early metal's d and 0.7 for a metal's p."}, "notes": ["Our DFT code projects the states on free atoms' orbitals, made orthogonal by Löwdin's method, and our own script averages over energy, so counts and shares are approximate.", "A shell's centre is the mean energy of the middle 80% of its filled states, over all its element's atoms, and its marks are the means around their 10% and 90% points. Its count includes its share of the bonds, so a formally empty shell has one too.", "Energies are from the Fermi level, and states are counted down to −17 eV. A shell may have gaps between its marks, so its centre is a mean and needn't be a level. Weight in a distant band can pull a mark far out, and the centre too.", "Densities of states are of both spins, and are converged to about 5%, except beside narrow peaks and in dips. Those at the Fermi level are averaged over about 0.1 eV, so beside a steep edge they take in its tail.", "The rest of the states lies in shells that aren't named, such as most elements' outer s, or in no orbital, as between the atoms. Most metals' empty p shells aren't projected on, so their neighbours' counts and shares take in part of that weight.", "These states are calculated without spin–orbit coupling, which would split W 5d."], "structure": {"cell": {"a": 4.996}, "sites": [["W", "1a", 0, 0, 0], ["Al", "6f", 0.2443, 0, 0.5], ["Ge", "1b", 0.5, 0.5, 0.5]], "relaxed_in": "r²SCAN", "starting_structure": "a calculated one from the Materials Project"}, "values": {"filled_shells": {"W 5d": {"electrons_per_atom": 5.5, "centre_eV": -1.91, "lower_mark_eV": -4.8, "upper_mark_eV": -0.7}, "Al 3p": {"electrons_per_atom": 2.0, "centre_eV": -4.27, "lower_mark_eV": -9.4, "upper_mark_eV": -1.1}, "Ge 4s": {"electrons_per_atom": 1.4, "centre_eV": -8.05, "lower_mark_eV": -11.7, "upper_mark_eV": -2.7}, "Ge 4p": {"electrons_per_atom": 2.8, "centre_eV": -3.9, "lower_mark_eV": -8.3, "upper_mark_eV": -0.6}}, "states_at_the_fermi_level_per_eV_per_atom": 0.31, "mean_states_per_eV_per_atom_in_ranges_from_the_fermi_level": {"−1.5 to 0 eV": 0.52, "−0.3 to 0 eV": 0.24, "0 to 0.3 eV": 0.18, "0 to 1.5 eV": 0.16}, "shares_at_the_fermi_level_percent": {"Al 3p": 41, "Ge 4p": 23, "W 5d": 22, "the rest": 13}, "states_at_the_fermi_level_per_eV_per_atom_of_its_element": {"W 5d": 0.55, "Al 3p": 0.17, "Ge 4s": 0.004, "Ge 4p": 0.58}}, "ground_state": {"method": "r²SCAN", "program": "our DFT code", "energy_above_hull_meV_per_atom": 50, "magnetic_order": "none"}, "notes_on_the_results": {"notes": ["Within 1.5 eV of the Fermi level the density of states, per eV and atom and averaged over about 0.1 eV, is highest (1.14) at −1.25 eV. It stays above half of that from −1.83 to −1.02 eV, which reaches beyond those 1.5 eV. Within 1.5 eV of the Fermi level it is lowest (0.12) at +1.20 eV."]}, "run_times": {"this_property": ["Our DFT code, r²SCAN single point with density of states (8 atoms, 7×7×7 k-mesh, 13×13×13 k-mesh for the density of states): 12 s on 4 vCPUs (AMD EPYC)."]}}